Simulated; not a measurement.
{"material": "amorphous SiO₂/largely crystalline HfO₂ with an oxide layer of 50% V and 50% W", "family": "dipole layers between amorphous silica and largely crystalline hafnia", "design": {"dopant": "V", "codopant": "W", "share": 50}, "added_cations_1e14_per_cm2": {"V": 3.63, "W": 3.63}, "method": "Learned potentials made this structure. NEP89 quenched the two films, and PET-MAD relaxed them, and then, with every mass set to 25 u, melted the middle of the stack at 5000 K, held it at 3200 K for 4.5 ps, cooled it to 1400 K in 9 ps and then to 100 K, and relaxed it. r²SCAN at 500 eV (PAW, Γ point, dipole correction) then relaxed it for up to 12 steps, towards 0.12 eV/Å. Atoms tagged 0 stayed where the potentials put them, and those tagged 2 moved as one body. The undoped stacks' and crystalline oxides' values were calculated beforehand in the DFT code, with the same PAW files. A threshold shift is the vacuum step of a blank, which is the same stack with a layer of HfO₂, less this stack's. Each film's order is measured by the strongest Bragg peak of its outermost 12 cations, which is 1 in a perfect crystal. With only that many atoms, even a glass has a sizeable peak by chance. They are mostly atoms that are held during the melt, so either film can be less ordered nearer the layer. A cell counts only if a chain of bonds to oxygen joins the silica to the hafnia. By our own rule, a bond is within 1.25 times the sum of two covalent radii, or 3.1 Å for Ag, Cd, Hg, Tl, Pb, Bi and Po. This test wasn't applied to the blank's cells, or to those of the check against measurements.", "check_against_measurements": "This method missed its check: for six elements, differences between mean shifts were 0.32 V off, where 0.25 was allowed and predicting no change gives 0.44. That supports a large change's direction, and not its size. The other quantities are unchecked. No measured shift was compared for V. No measured shift was compared for W.", "limits": "There is no silicon channel, gate metal or fixed charge, and the layer was put at the interface by hand. The potentials have no explicit long-range electrostatics. PET-MAD's energies favour large dipoles more than r²SCAN's do, so it probably exaggerates differences between layers. The slab's free faces can set its gap. The melt's height is fixed by an assumed volume for each oxide, which the added thickness mostly repeats.", "zero_of_the_shifts": "The blank only adds HfO₂ to HfO₂, which should shift nothing, yet its vacuum step lies 0.26 ± 0.05 V from that of the stack with no layer, for an unknown cause. So the zero of these shifts is unsure by about that much, and those from the blank were mostly more negative than the measured ones. This layer's mean shift is negative from the blank and positive from the stack with no layer, so the calculation doesn't show which way it moves a threshold.", "threshold_shift_of_all_cells_V": {"mean": -0.227, "standard_error": 0.069, "cells": 107, "mean_from_the_stack_with_no_layer": 0.031}, "r2SCAN": {"vacuum_step_hafnia_less_silica_eV": -0.255, "slab_gap_eV": 1.647, "highest_filled_state_shares": {"Si": 0.0, "O": 0.95, "Hf": 0.04, "W": 0.0, "V": 0.0}, "lowest_empty_state_shares": {"Si": 0.0, "O": 0.26, "Hf": 0.01, "W": 0.03, "V": 0.7}, "threshold_shift_V": -1.766, "largest_force_left_eV_per_angstrom": 0.457, "dopants": {"V": {"effective_coordination_number": 4.04, "oxygen_bond_angstrom": 1.735, "share_of_its_oxygens_on_Si": 0.19, "share_of_its_oxygens_on_Hf": 0.38}, "W": {"effective_coordination_number": 4.56, "oxygen_bond_angstrom": 1.849, "share_of_its_oxygens_on_Si": 0.06, "share_of_its_oxygens_on_Hf": 0.5}}, "strongest_Bragg_peak_of_the_outermost": {"Hf": 1.0, "Si": 0.55}, "fewest_bonds_to_cut_to_part_the_films": 4, "Si_O_Si_bridges": 46, "oxygens_on_one_Si": 4, "O_O_bonds": 0}, "structure_from_the_learned_potentials": {"cell_angstrom": [10.5, 10.5, 30.0], "elements": "Si O O Si O O Si O O O O O O O O O O O Si Si O Si O O O O Si Si O O Si O O Si Si O Si O Si Si O O O O Si Si O O O O O O O Si Si O O O Si Si Si O O Si O O O Si O O O Si O Hf Hf O Hf O O O Hf O O Hf O O O O O O Hf Hf Hf O O O O Hf O Hf Hf O O Hf Hf O O Hf O Hf Hf O Hf O Hf O Hf O O O O O Hf O O Hf O O O Hf O O O O O O O O O O O Hf O Hf O O W V O O O O O V V O O O O O O W O O V W O O O W O O O O", "tags": "110110010111001001101111011001000100010100000111100100100011011010001010111222122112212221121211222211121221122221121111221122121121211221221112111111111111111111111111111111", "positions_angstrom": [[4.443, 9.662, 11.394], [3.608, 6.776, 9.565], [6.627, 9.704, 5.279], [0.84, 1.106, 10.86], [7.666, 6.359, 12.131], [6.718, 4.893, 7.473], [4.509, 2.993, 8.186], [5.893, 2.908, 9.024], [7.6, 8.615, 7.571], [1.202, 1.005, 12.446], [5.197, 5.926, 11.401], [7.502, 9.875, 9.949], [5.556, 5.339, 5.136], [1.045, 4.351, 5.796], [4.258, 9.886, 9.791], [8.348, 3.036, 8.136], [1.243, 9.675, 5.41], [7.339, 4.789, 10.062], [0.976, 6.21, 10.979], [0.204, 8.68, 6.186], [3.822, 8.22, 11.761], [7.498, 9.906, 11.576], [3.721, 0.37, 12.178], [1.139, 7.491, 9.967], [4.457, 6.346, 7.255], [7.869, 0.935, 11.994], [3.786, 6.719, 11.164], [7.862, 9.688, 6.356], [9.864, 2.401, 6.099], [0.721, 4.755, 10.253], [4.021, 10.445, 8.296], [7.293, 3.114, 5.688], [2.915, 6.08, 5.163], [0.826, 3.208, 9.748], [3.371, 5.82, 8.318], [4.822, 3.277, 6.606], [7.117, 3.914, 8.717], [0.592, 10.123, 10.184], [1.555, 5.878, 6.052], [6.729, 6.089, 10.844], [3.652, 4.265, 8.736], [3.831, 10.454, 5.175], [1.917, 5.953, 7.633], [3.85, 1.557, 8.385], [6.113, 4.17, 6.134], [2.656, 1.012, 13.207], [6.763, 7.338, 9.792], [10.274, 6.644, 11.965], [5.957, 9.624, 11.971], [1.891, 1.73, 6.028], [5.171, 9.845, 7.314], [10.138, 1.896, 18.957], [8.015, 0.734, 6.844], [0.844, 2.901, 6.533], [8.919, 7.258, 12.62], [9.223, 9.119, 5.678], [2.683, 10.059, 7.46], [0.941, 3.118, 8.146], [0.236, 8.707, 9.392], [7.743, 8.471, 9.166], [2.395, 0.167, 5.973], [2.422, 6.036, 11.741], [8.524, 8.817, 12.243], [8.362, 2.306, 6.665], [2.004, 2.164, 10.298], [4.749, 7.971, 5.256], [0.517, 7.113, 5.795], [4.431, 6.442, 5.641], [9.25, 8.092, 9.608], [0.293, 8.938, 7.793], [10.167, 2.196, 10.41], [5.069, 9.499, 5.715], [4.919, 7.411, 21.194], [3.607, 7.477, 19.361], [8.832, 0.252, 19.539], [3.572, 9.04, 23.045], [4.689, 7.291, 23.334], [6.054, 0.288, 24.806], [9.254, 5.179, 18.582], [3.57, 5.545, 23.045], [4.687, 0.29, 23.331], [2.316, 3.648, 21.217], [0.69, 6.614, 18.929], [7.353, 9.034, 24.434], [3.572, 2.042, 23.043], [10.024, 9.046, 19.431], [8.822, 5.537, 23.046], [6.098, 2.034, 22.848], [8.497, 0.284, 24.856], [7.564, 1.18, 14.768], [9.102, 7.237, 19.43], [2.104, 9.038, 24.438], [1.331, 5.488, 20.82], [3.248, 3.792, 24.858], [2.236, 7.359, 20.981], [6.733, 4.119, 19.538], [8.497, 3.783, 24.855], [4.687, 3.793, 23.331], [8.502, 7.286, 24.862], [7.349, 2.034, 24.432], [3.466, 0.252, 19.537], [7.396, 0.111, 20.995], [5.187, 2.518, 15.959], [2.102, 2.041, 24.433], [5.847, 5.55, 20.644], [0.806, 3.791, 24.807], [8.824, 9.034, 23.045], [1.06, 9.015, 20.756], [4.449, 4.916, 15.23], [9.941, 7.286, 23.337], [9.937, 3.786, 23.332], [0.853, 9.029, 22.854], [7.352, 5.535, 24.434], [10.29, 3.852, 21.208], [6.298, 8.897, 20.659], [3.253, 7.293, 24.864], [0.909, 2.188, 20.737], [2.351, 9.084, 19.146], [8.211, 9.077, 15.496], [10.122, 0.453, 21.164], [6.1, 9.032, 22.85], [6.06, 7.286, 24.808], [6.202, 1.887, 20.708], [4.987, 3.644, 21.206], [6.056, 3.789, 24.806], [2.101, 5.541, 24.437], [4.861, 0.357, 21.138], [0.848, 2.034, 22.85], [7.423, 1.735, 19.098], [3.494, 3.557, 19.526], [6.1, 5.536, 22.849], [0.471, 8.815, 15.864], [0.85, 5.535, 22.852], [6.65, 4.922, 16.823], [2.152, 0.253, 21.038], [3.248, 0.292, 24.856], [8.821, 2.033, 23.042], [3.644, 5.526, 20.06], [0.81, 7.285, 24.813], [0.806, 0.29, 24.807], [1.479, 4.356, 18.98], [6.398, 3.112, 17.835], [10.171, 7.14, 21.198], [9.938, 0.285, 23.332], [8.79, 7.496, 17.29], [2.335, 1.926, 19.196], [9.742, 1.985, 17.127], [1.375, 10.36, 15.818], [4.504, 4.265, 17.843], [9.189, 7.102, 14.221], [4.89, 1.983, 19.092], [8.922, 3.2, 13.53], [3.247, 2.409, 13.839], [9.758, 7.542, 15.833], [0.277, 5.169, 17.919], [7.42, 7.06, 20.603], [0.253, 3.542, 16.966], [4.871, 9.127, 19.239], [0.234, 1.199, 15.712], [5.584, 6.487, 18.76], [2.286, 0.102, 17.105], [7.172, 9.009, 16.917], [2.438, 10.459, 14.438], [0.187, 6.189, 16.31], [4.624, 3.314, 14.653], [7.572, 2.163, 13.387], [6.016, 7.61, 16.477], [5.985, 3.192, 13.48], [3.48, 6.732, 17.395], [5.126, 5.936, 17.024], [6.176, 10.4, 16.865], [7.562, 9.0, 18.881], [8.209, 2.788, 16.797], [9.006, 0.269, 17.436]]}, "structure_after_r2SCAN": {"cell_angstrom": [10.5, 10.5, 30.0], "elements": "Si O O Si O O Si O O O O O O O O O O O Si Si O Si O O O O Si Si O O Si O O Si Si O Si O Si Si O O O O Si Si O O O O O O O Si Si O O O Si Si Si O O Si O O O Si O O O Si O Hf Hf O Hf O O O Hf O O Hf O O O O O O Hf Hf Hf O O O O Hf O Hf Hf O O Hf Hf O O Hf O Hf Hf O Hf O Hf O Hf O O O O O Hf O O Hf O O O Hf O O O O O O O O O O O Hf O Hf O O W V O O O O O V V O O O O O O W O O V W O O O W O O O O", "tags": "110110010111001001101111011001000100010100000111100100100011011010001010111222122112212221121211222211121221122221121111221122121121211221221112111111111111111111111111111111", "positions_angstrom": [[4.302, 9.591, 11.411], [3.569, 6.779, 9.558], [6.627, 9.704, 5.279], [0.666, 1.045, 10.827], [7.547, 6.317, 12.121], [6.718, 4.893, 7.473], [4.509, 2.993, 8.186], [5.891, 2.912, 9.024], [7.6, 8.615, 7.571], [0.835, 0.85, 12.423], [5.135, 5.755, 11.308], [7.407, 9.844, 9.963], [5.556, 5.339, 5.136], [1.045, 4.351, 5.796], [4.175, 9.871, 9.803], [8.348, 3.036, 8.136], [1.243, 9.675, 5.41], [7.366, 4.785, 10.043], [0.906, 6.164, 10.944], [0.204, 8.68, 6.186], [3.923, 8.073, 11.767], [7.372, 9.881, 11.588], [3.311, 0.039, 12.235], [1.087, 7.442, 9.93], [4.457, 6.346, 7.255], [7.836, 0.87, 12.091], [3.752, 6.61, 11.147], [7.862, 9.688, 6.356], [9.864, 2.401, 6.099], [0.659, 4.698, 10.24], [4.021, 10.445, 8.296], [7.293, 3.114, 5.688], [2.915, 6.08, 5.163], [0.752, 3.154, 9.743], [3.371, 5.82, 8.318], [4.822, 3.277, 6.606], [7.117, 3.914, 8.717], [0.484, 10.074, 10.14], [1.555, 5.878, 6.052], [6.666, 6.037, 10.811], [3.652, 4.265, 8.736], [3.831, 10.454, 5.175], [1.917, 5.953, 7.633], [3.85, 1.557, 8.385], [6.113, 4.17, 6.134], [2.224, 0.659, 13.263], [6.689, 7.312, 9.781], [10.159, 6.614, 11.855], [5.809, 9.788, 11.983], [1.891, 1.73, 6.028], [5.171, 9.845, 7.314], [9.027, 1.251, 18.813], [8.015, 0.734, 6.844], [0.844, 2.901, 6.533], [8.819, 7.203, 12.568], [9.223, 9.119, 5.678], [2.683, 10.059, 7.46], [0.941, 3.118, 8.146], [0.176, 8.656, 9.374], [7.679, 8.448, 9.169], [2.395, 0.167, 5.973], [2.354, 5.984, 11.703], [8.374, 8.761, 12.22], [8.362, 2.306, 6.665], [1.881, 2.084, 10.344], [4.749, 7.971, 5.256], [0.517, 7.113, 5.795], [4.431, 6.442, 5.641], [9.186, 8.059, 9.587], [0.293, 8.938, 7.793], [10.04, 2.155, 10.318], [5.069, 9.499, 5.715], [3.75, 6.846, 21.152], [2.496, 6.909, 19.285], [7.664, -0.33, 19.496], [2.372, 8.45, 22.994], [3.49, 6.702, 23.283], [4.855, -0.301, 24.756], [8.125, 4.688, 18.45], [2.371, 4.955, 22.995], [3.488, -0.299, 23.28], [1.147, 3.103, 21.084], [-0.434, 6.066, 18.885], [6.153, 8.444, 24.384], [2.372, 1.453, 22.993], [8.866, 8.473, 19.486], [7.623, 4.948, 22.995], [4.899, 1.445, 22.797], [7.297, -0.305, 24.806], [8.09, 1.127, 14.942], [7.948, 6.672, 19.388], [0.905, 8.449, 24.388], [0.102, 4.873, 20.77], [2.048, 3.203, 24.807], [1.087, 6.716, 20.906], [5.711, 3.585, 19.661], [7.297, 3.193, 24.805], [3.487, 3.204, 23.281], [7.302, 6.697, 24.812], [6.15, 1.444, 24.382], [2.328, -0.323, 19.447], [6.233, -0.51, 20.957], [4.413, 2.029, 16.013], [0.902, 1.451, 24.383], [4.686, 4.963, 20.666], [-0.394, 3.201, 24.757], [7.624, 8.444, 22.994], [-0.057, 8.394, 20.72], [3.885, 4.439, 15.115], [8.741, 6.696, 23.286], [8.737, 3.196, 23.282], [-0.347, 8.44, 22.804], [6.152, 4.945, 24.384], [9.125, 3.258, 21.116], [5.152, 8.298, 20.61], [2.054, 6.703, 24.814], [-0.228, 1.572, 20.677], [1.196, 8.481, 19.095], [7.548, 8.381, 15.307], [8.914, -0.057, 21.114], [4.901, 8.443, 22.8], [4.86, 6.697, 24.757], [5.028, 1.292, 20.704], [3.796, 3.052, 21.156], [4.856, 3.199, 24.755], [0.902, 4.952, 24.387], [3.678, -0.2, 21.093], [-0.351, 1.445, 22.799], [6.297, 1.164, 19.135], [2.371, 3.018, 19.392], [4.9, 4.946, 22.799], [-0.013, 8.318, 16.12], [-0.35, 4.945, 22.801], [5.773, 4.424, 16.946], [0.962, -0.329, 20.95], [2.048, -0.298, 24.806], [7.622, 1.444, 22.991], [2.628, 4.959, 19.951], [-0.389, 6.696, 24.762], [-0.394, -0.299, 24.756], [0.373, 3.812, 18.794], [5.359, 2.631, 17.94], [9.009, 6.502, 21.137], [8.738, -0.305, 23.282], [8.081, 7.195, 17.29], [1.196, 1.366, 19.133], [8.677, 1.41, 17.005], [0.98, 9.826, 15.992], [3.538, 3.799, 17.797], [9.173, 6.995, 14.118], [3.78, 1.461, 19.038], [8.583, 3.357, 13.358], [2.843, 2.077, 13.782], [9.137, 7.242, 15.869], [-0.821, 4.691, 17.828], [6.294, 6.54, 20.605], [-0.958, 2.963, 16.788], [3.729, 8.569, 19.2], [-0.177, 0.5, 16.194], [4.608, 6.023, 18.791], [2.06, -0.509, 17.198], [6.468, 8.599, 16.765], [1.858, 10.134, 14.471], [-0.722, 5.674, 16.273], [4.196, 2.869, 14.649], [7.548, 2.022, 13.526], [5.297, 7.086, 16.501], [5.822, 2.632, 13.729], [2.598, 6.244, 17.279], [4.315, 5.526, 17.068], [5.35, 9.823, 16.337], [6.43, 8.44, 18.766], [7.073, 2.153, 16.93], [7.851, -0.411, 17.325]]}, "notes_on_the_results": {"note": "This is one small cell. Its step scatters from cell to cell by 0.6 to 1.2 V, depending on the layer, so only the mean of many is a prediction. A state's shares are as the DFT code divides it among the atoms, and another division would give other shares. In 26 of the 107 cells in the mean, cutting 3 bonds or fewer would part the two films. The other 81 have a mean shift of −0.27 ± 0.08 V."}, "run_times": ["melt and quench of 2 cells with the learned potential PET-MAD, 64 runs (174 atoms): 2,150 to 5,982 s each on 4 vCPUs (AMD EPYC, Intel Xeon).", "r²SCAN relaxation, 128 runs (174 atoms): 134 to 1,128 s each on 16 vCPUs (AMD EPYC, Intel Xeon).", "HSE06 single point (174 atoms): 727 s on 16 vCPUs (AMD EPYC)."]}